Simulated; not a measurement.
{"formula": "Gd2W2O9", "space_group": "P-1", "property": "refractive index and optical absorption", "method": {"name": "r²SCAN by independent particles, moved to HSE06's gap, without excitons, local fields, phonons or spin–orbit coupling", "program": "dft", "known_error": "We have no test on magnets, and in our tests on 54 other crystals with direct gaps over 1.2 eV, it missed the refractive index measured below the gap by 3% on average."}, "notes": ["In a magnet one shift for all transitions is crude, and those within an ion's own shell, which colour many such crystals, are missing. If p, d or f levels of W form a band edge, spin–orbit coupling mixes them, which can brighten a weak or forbidden transition, though not one that parity forbids, and can shrink the spread between polarisations. r²SCAN misplaces the f levels of Gd, so the transitions from or to them are unreliable.", "The onsets share the error of HSE06's gap. In our tests on 35 oxides of early transition metals to which it gave over 4 eV, HSE06's gap was always wider than the measured one, mostly an edge of absorption, by 1.0 eV on average.", "Coordinates of k are in the reciprocal axes of the conventional cell.", "The remaining notes are on the crystal's structure and ground state.", "In a wide-gap oxide of Ti, V, Nb, Ta, Mo or W, the gap in r²SCAN is typically 0 to 15% below the measured edge of absorption, by our tests.", "r²SCAN can choose the wrong magnetic order, or give one to a crystal that really has none."], "caution": "The crystal's structure or ground state is in some doubt; see the notes after the results.", "values": {"refractive_index_at_long_wavelengths": 2.16, "electronic_permittivity": 4.68, "refractive_index_at_589_nm": 2.22, "refractive_index_at_589_nm_by_polarisation": {"at 37° from a": 2.12, "at 36° from b": 2.23, "at 36° from c": 2.31}, "birefringence_at_long_wavelengths": 0.162, "birefringence_at_589_nm": 0.187, "abbe_number": 29, "onset_of_direct_absorption_at_1_per_μm_eV": 4.69, "onset_above_band_gap_eV": 0.2, "onset_of_direct_absorption_at_10_per_μm_eV": 5.13, "direct_absorption_at_589_nm_per_μm": 0, "efficiency_of_an_ideal_solar_cell_0.5_μm_thick_by_direct_absorption_percent": 0.0}, "structure": {"cell": {"a": 6.753, "b": 7.064, "c": 7.338, "alpha": 71, "beta": 84.47, "gamma": 82.85}, "sites": [["Gd", "2i", 0.1161, 0.283, 0.3842], ["Gd", "2i", 0.3503, 0.7382, 0.8437], ["W", "2i", 0.2262, 0.2657, 0.945], ["W", "2i", 0.3421, 0.7939, 0.3635], ["O", "2i", 0.0017, 0.7591, 0.9049], ["O", "2i", 0.1399, 0.6444, 0.3722], ["O", "2i", 0.1706, 0.4888, 0.7476], ["O", "2i", 0.184, 0.9085, 0.5404], ["O", "2i", 0.2339, 0.0611, 0.8499], ["O", "2i", 0.3157, 0.4285, 0.0892], ["O", "2i", 0.3519, 0.0662, 0.2165], ["O", "2i", 0.4633, 0.3007, 0.4689], ["O", "2i", 0.4694, 0.738, 0.1432]], "relaxed_in": "r²SCAN", "starting_structure": "a calculated one from the Materials Project"}, "ground_state": {"method": "r²SCAN", "program": "dft", "energy_above_hull_meV_per_atom": 22, "magnetic_order": "antiferromagnetic", "kind_of_order_is_decided_in_this_method": false}, "notes_on_the_results": {"notes": ["Every transition is moved up by 1.04 eV, which makes the least direct gap 4.49 eV, as in HSE06. That is also its band gap.", "The transition across r²SCAN's least direct gap, at the zone-boundary point k = (0, 0, 0.5), is forbidden or nearly so: its Kane energy 2|p|²/m is under 0.01 eV. The first transition at that point whose mean Kane energy is 1 eV or more lies 1.23 eV higher.", "Some polarisation reaches 1 per μm at 4.66 eV, and at 4.88 eV all of them do, a spread of 0.22 eV. The first polarisation lies at 36° from b and the last at 40° from a, 89° apart.", "Up to 11 eV, the mean ε₂, smoothed, has a peak of 5.9 at 6.4 eV.", "The remaining notes are on the crystal's structure and ground state.", "The crystal lies 22 meV per atom above another structure of this formula, one from the Materials Project in space group P2_1/c.", "The magnetic order is undecided, since the lowest states are too close to rank with confidence."]}, "run_times": {"this_property": ["HSE06 single point with band energies (26 atoms, 3×3×3 k-mesh, bands at 8 k-points, spin-polarised): 2.7 min on 16 vCPUs (AMD EPYC).", "r²SCAN single point with independent-particle optics, 2 runs (26 atoms, 120 k-points, spin-polarised): 3.4 min (1 k-point for the optics, 108 empty bands) and 29 min (141 empty bands) on 16 vCPUs (AMD EPYC).", "Together these used 9.5 vCPU-hours."]}}